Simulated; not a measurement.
{"formula": "Eu2RhIr3", "space_group": "R-3m", "property": "relaxed structure and formation energy", "method": {"name": "r²SCAN", "program": "our DFT code", "known_error": "On alloys and other crystals with few anions or none in our tests, it missed measured formation enthalpies by 0.05 eV per atom and volumes by 1.5% on average. Its competing phases and elements may have used any of our builds. Put on one zero, their energies agreed within 0.13 meV per atom in nine of ten, but about one magnetic run in fifty ended in another state."}, "notes": ["A learned potential took the relaxation's first steps, and DFT finished it. No distortion of lower symmetry was looked for, except any that an order of spins or orbitals brings, so the crystal may be unstable against one.", "The values with spin–orbit coupling rest on a further run, with no atom moved and the spins started along c. All the others leave it out. In our tests on six compounds, our DFT code and VASP differed by 0.01 eV per atom on average in the coupling's effect on the formation energy.", "The hull is built from a list of measured and predicted phases of these elements, in the same method. Most of those were relaxed by a learned potential and then loosely by DFT, which in a few left the potential's cell as it was.", "In our tests the cohesive energies of 22 transition metals missed by 0.4 eV per atom on average, and a compound carries its elements' errors in proportion.", "The states at the Fermi level are averaged over about 0.1 eV.", "Our list of phases has no other structure of this formula, so none was compared.", "r²SCAN puts Eu's filled 4f levels too high, which narrows the gap of a compound of divalent Eu or closes it, and its volume can be 5% too small. It also binds trivalent Eu too weakly, by about 0.6 eV for each Eu atom beyond its usual error, in our test against measurement.", "r²SCAN can give a metal moments that are too large, or that the real one lacks, and can choose the wrong order."], "values": {"formation_energy_eV_per_atom": -0.571, "energy_above_hull_meV_per_atom": 0, "cohesive_energy_eV_per_atom": 5.77, "band_gap_eV": 0.0, "states_at_fermi_level_per_eV_per_atom": 1.48, "unenhanced_sommerfeld_coefficient_mJ_per_K2_per_mol_of_atoms": 3.48, "density_g_per_cm3": 14.83, "volume_Å3_per_atom": 18.36, "magnetic_order": "ferromagnetic", "kind_of_order_is_decided_in_this_method": true, "net_moment_μB_per_formula_unit": 12.37, "formation_energy_with_spin_orbit_eV_per_atom": -0.592, "band_gap_with_spin_orbit_eV": 0.0, "states_at_fermi_level_with_spin_orbit_per_eV_per_atom": 1.59, "dimensions_of_bonding": 3, "is_polar": false, "nearest_neighbours_Å": {"Ir–Ir": 2.68, "Rh–Ir": 2.7, "Eu–Rh": 3.14}, "neighbours": {"Eu": "3 Rh at 3.14 Å, 9 Ir (6 at 3.15 and 3 at 3.18 Å) and 4 Eu (3 at 3.29 and 1 at 3.32 Å)", "Rh": "6 Ir at 2.70 Å and 6 Eu at 3.14 Å [icosahedron]", "Ir": "4 Ir at 2.68 Å, 2 Rh at 2.70 Å and 6 Eu (4 at 3.15 and 2 at 3.18 Å) [icosahedron]"}, "lowest_mixture_of_other_formulas": [{"formula": "EuIr2", "space_group": "Fd-3m", "share_of_atoms": 0.5, "formation_energy_eV_per_atom": -0.584, "structure_is_from": "the Materials Project"}, {"formula": "EuRhIr", "space_group": "Imma", "share_of_atoms": 0.5, "formation_energy_eV_per_atom": -0.552, "structure_is_by_analogy": true}], "energy_above_that_mixture_meV_per_atom": -3}, "structure": {"cell": {"a": 5.352, "c": 13.321}, "sites": [["Eu", "6c", 0, 0, 0.3755], ["Rh", "3a", 0, 0, 0], ["Ir", "9d", 0.5, 0, 0.5]], "relaxed_in": "r²SCAN", "before_relaxation": {"source": "a guess, made by putting other elements into another crystal's structure, and relaxing or resizing it with learned potentials", "space_group": "R-3m", "cell": {"a": 5.358, "c": 13.314}, "sites": [["Eu", "6c", 0, 0, 0.3758], ["Rh", "3a", 0, 0, 0], ["Ir", "9d", 0.5, 0, 0.5]]}}, "notes_on_the_results": {"notes": ["The formation energy is relative to distorted bcc Eu (antiferromagnetic in r²SCAN), fcc Rh and fcc Ir.", "The relaxed crystal is itself among the listed phases, one built by analogy with a form of Sr₂RhIr₃."]}, "run_times": {"relaxation_and_ground_state": ["The learned potential PET-OMat, first guess at the structure, which DFT may not use (6 atoms): 10 s on 4 vCPUs (AMD EPYC).", "Our DFT code, r²SCAN single point (6 atoms, 108 k-points, spin-polarised): 30 s on 4 vCPUs (Intel Xeon).", "Our DFT code, r²SCAN relaxation (6 atoms, 7×7×7 k-mesh, spin-polarised, 4 steps): 14 s on 16 vCPUs (Intel Xeon).", "Our DFT code, r²SCAN single point, 11 runs (spin-polarised): from 12 s to 52 s (both of those: 6 atoms, 7×7×7 k-mesh, light settings) on 4 vCPUs (Intel Xeon), summing to 4.8 min.", "Our DFT code, r²SCAN single point, 3 runs (12 atoms, spin-polarised): from 18 s (216 k-points, light settings) to 25 s (500 k-points) on 16 vCPUs (Intel Xeon), summing to 67 s.", "Our DFT code, r²SCAN single point with band energies (6 atoms, 9×9×9 k-mesh, bands at 189 k-points, spin-polarised): 14 s on 16 vCPUs (Intel Xeon).", "Our DFT code, r²SCAN single point with density of states (6 atoms, 6×6×6 k-mesh, 12×12×12 k-mesh for the density of states, spin-polarised): 22 s on 16 vCPUs (Intel Xeon).", "Our DFT code, r²SCAN+SOC single point with density of states (6 atoms, 6×6×6 k-mesh, 12×12×12 k-mesh for the density of states): 27 s on 16 vCPUs (Intel Xeon).", "Together these used 60 vCPU-minutes."]}}